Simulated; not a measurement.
{"formula": "Er3CuSiS7", "space_group": "P6_3", "property": "surface energy and band edges", "of": {"face": "(0 0 0 1)", "terminations": ["Si, with S at 0.74 Å beneath it as cut", "3 Er, with 3 S at 0.21 Å beneath it as cut"]}, "method": {"name": "r²SCAN on a slab", "program": "our DFT code"}, "notes": ["The cut breaks 14.5 Er–S (2.77 to 3.17 Å) and 1.2 Si–S (2.10 Å) bonds per nm², besides 1.2 Cu–Cu (2.85 Å) contacts, for the two new faces together.", "The slab's two sides differ, so its energy and stress are their means, and any pair of numbers is in the order of the terminations.", "The slab is bare and stoichiometric. A learned potential (PET-OMat) chose its cut.", "The remaining notes are on the crystal's structure and ground state.", "Er is calculated as trivalent, with its 4f electrons held in the core, so their moment and levels are left out. Its PAW file is pslibrary's, regenerated with an added f projector that was set by agreement with VASP.", "r²SCAN puts Cu's and Ag's filled d levels too high, so such a compound's gap is typically 0.6 to 1.1 eV too narrow, and can close."], "caution": "Some of these results are doubtful; see the notes after them.", "structure": {"cell": {"a": 9.769, "c": 5.693}, "sites": [["Er", "6c", 0.1323, 0.358, 0], ["Cu", "2a", 0, 0, 0.4436], ["Si", "2b", "1/3", "2/3", 0.5891], ["S", "2b", "1/3", "2/3", 0.2196], ["S", "6c", 0.0982, 0.259, 0.4634], ["S", "6c", 0.1048, 0.581, 0.7393]], "relaxed_in": "r²SCAN", "starting_structure": "a calculated one from the Materials Project", "slab": {"atoms": 72, "thickness_A": 17.1, "surface_cell": {"a": 9.77, "b": 9.77, "gamma": 120.0}}}, "values": {"mean_surface_energy_J_per_m2": null, "ionisation_energy_eV": null, "electron_affinity_eV": null}, "ground_state": {"method": "r²SCAN", "program": "our DFT code", "energy_above_hull_meV_per_atom": 0, "magnetic_order_without_4f_moments": "none"}, "notes_on_the_results": {"notes": ["As cut, the slab has an electric field inside, from a polar cut or from charge that passes between its sides, and it wasn't relaxed. Another termination of this face needn't have one. Such a field tilts a slab's levels, and makes its energy depend on its thickness. So its figures are unreliable, and none is given as a value."], "on_the_method": {"known_error": "None applies, since it gives no value."}}, "run_times": {"this_property": ["The learned potential PET-OMat, first guess at the structure, which DFT may not use (24 atoms): 11 s on 4 vCPUs (AMD EPYC).", "The learned potential PET-OMat, screening and relaxations of candidate slabs, 5 runs (at most 128 atoms): from 64 s (1 face) to 8.3 min (13 faces) on 16 vCPUs (AMD EPYC), summing to 15 min.", "Our DFT code, r²SCAN relaxation in a fixed cell, 6 runs (cell with vacuum): from 26 s (48 atoms, 6 k-points, 5 steps) to 79 s (120 atoms, 3 k-points, 6 steps) on 16 vCPUs, summing to 5.9 min.", "Our DFT code, r²SCAN single point, 23 runs: from 12 s (48 atoms, 6 k-points, cell with vacuum) to 15 min (120 atoms, 30 k-points, cell with vacuum) on 16 vCPUs (AMD EPYC), summing to 63 min.", "Our DFT code, r²SCAN single point, 5 runs (24 atoms): from 20 s to 38 s (both of those: 36 k-points) on 4 vCPUs (Intel Xeon), summing to 2.4 min.", "Our DFT code, r²SCAN single point with band energies, 3 runs (bands at 18 k-points, cell with vacuum): from 96 s (72 atoms, 12 k-points) to 5.6 min (120 atoms, 8 k-points) on 16 vCPUs (AMD EPYC), summing to 13 min.", "Our DFT code, r²SCAN single point with band energies (24 atoms, 36 k-points, bands at 1 k-point): 22 s on 4 vCPUs (Intel Xeon).", "Our DFT code, HSE06 single point with band energies (24 atoms, 36 k-points, bands at 4 k-points): 4.3 min on 16 vCPUs (Intel Xeon).", "Our DFT code, HSE06 single point, 3 runs (cell with vacuum): from 24 min (48 atoms, 6 k-points) to 37 min (72 atoms, 3 k-points) on 16 vCPUs (AMD EPYC), summing to 95 min.", "Together these used 52 vCPU-hours.", "These runs were for 9 cuts of its faces together."]}}